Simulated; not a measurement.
{"formula": "TiV2S6", "space_group": "C2/m", "property": "one free layer's structure and bands, and the energy to peel it off the crystal", "method": {"name": "r²SCAN+rVV10", "program": "dft", "known_error": "Layers with moments or a Hubbard U are all but untested against measurement, and in our tests of r²SCAN+rVV10 on others its exfoliation energies lay within the wide scatter of measurements for three crystals and 35% under the one measurement for a fourth, and of gapless layers only graphene has been compared, whose work function it put 0.3 eV too low."}, "notes": ["The layer's values leave out spin–orbit coupling.", "The free layer keeps the order of spins that it has within the crystal, and no other was tried.", "r²SCAN can give a metal moments that the real one lacks, so the layer's may be false, and so may the bands that it has with them.", "The shortest contact between the crystal's layers is S–S.", "The layer was relaxed with about 14 Å of vacuum between its images, keeping its symmetry, and wasn't tested for distortions or unstable vibrations. Its cell is converged to about 0.3% by its stress, with any steps made between relaxations in fixed cells.", "The space group and the ground state are the bulk crystal's, as are the sizes of the errors in the later notes, though their warnings about the method hold for the layer too.", "The remaining notes are on the crystal's structure and ground state.", "Without a U, r²SCAN+rVV10 can turn an insulating sulfide or selenide with moments into a metal, as r²SCAN did GaV₄S₈ in our tests, though most such metals had no gap in HSE06 either.", "r²SCAN+rVV10 can give a metal moments that are too large, or that the real one lacks, and can choose the wrong order."], "caution": "Some of these results are doubtful; see the notes after them.", "structure": {"free_layer": {"layer_group_in_its_standard_setting": "c2/m11", "cell": {"a": 3.283, "b": 8.727, "gamma": 100.84}, "columns": ["element", "x", "y", "height_Å", "moment_within_its_sphere_μB"], "atoms": [["Ti", 0.0, 0.0, 0.0, 0.08], ["V", 0.3281, 0.6562, -0.024, 1.04], ["V", 0.6719, 0.3438, 0.024, 1.04], ["S", 0.2217, 0.4434, -1.457, -0.09], ["S", 0.558, 0.116, -1.425, -0.06], ["S", 0.8857, 0.7714, -1.416, -0.08], ["S", 0.1143, 0.2286, 1.416, -0.08], ["S", 0.442, 0.884, 1.425, -0.06], ["S", 0.7783, 0.5566, 1.457, -0.09]], "relaxed_in": "r²SCAN+rVV10"}, "bulk_crystal": {"cell": {"a": 15.317, "b": 3.283, "c": 7.055, "beta": 108.88}, "sites": [["Ti", "2a", 0, 0, 0], ["V", "4i", 0.327, 0, 0.6584], ["S", "4i", 0.1665, 0, 0.0954], ["S", "4i", 0.168, 0, 0.5798], ["S", "4i", 0.4944, 0, 0.7501]], "relaxed_in": "r²SCAN+rVV10", "starting_structure": "a calculated one from the Alexandria database"}}, "values": {"exfoliation_energy_meV_per_Å2": 20.4, "exfoliation_energy_meV_per_atom": 64, "exfoliation_energy_from_a_better_stacking_meV_per_Å2": 22.7, "layer_band_gap_eV": 0.0, "layer_states_at_fermi_level_per_eV_per_atom": 0.21, "layer_band_overlap_eV": 0.26, "layer_work_function_eV": 6.0, "layer_magnetic_order": "ferromagnetic", "layer_net_moment_μB_per_formula_unit": 2.07, "layer_thickness_between_outermost_nuclei_Å": 2.91, "layer_strain_when_freed_percent": 0.0, "layer_spacing_in_the_crystal_Å": 5.97, "shortest_contact_between_layers_Å": 3.59}, "ground_state": {"method": "r²SCAN+rVV10", "program": "dft", "energy_above_hull_meV_per_atom": 38, "magnetic_order": "ferromagnetic", "kind_of_order_is_decided_in_this_method": false}, "notes_on_the_results": {"notes": ["By an estimate from runs of rigid layers, the crystal would gain 2.3 meV/Å² by sliding its layers to another stacking.", "The layer's bands overlap only slightly, and the method makes gaps too narrow, so the real layer may have one.", "The remaining notes are on the crystal's structure and ground state.", "The magnetic order is undecided, since the lowest states are too close to rank with confidence."]}, "run_times": {"this_property": ["r²SCAN+rVV10 single point, 10 runs (9 atoms, spin-polarised): from 17 s (119 k-points, cell with vacuum) to 57 s (1,309 k-points) on 16 vCPUs (AMD EPYC), summing to 7.1 min.", "r²SCAN+rVV10 relaxation in a fixed cell, 3 runs (9 atoms, 119 k-points, spin-polarised, cell with vacuum, 4 steps): 23 to 25 s each on 16 vCPUs (AMD EPYC), summing to 72 s.", "r²SCAN+rVV10 single point with band energies, 3 runs (9 atoms, 119 k-points, spin-polarised, cell with vacuum): from 20 s (bands at 35 k-points) to 28 s (bands at 157 k-points) on 16 vCPUs (AMD EPYC), summing to 73 s.", "Together these used 2.5 vCPU-hours."]}}